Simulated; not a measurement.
{"formula": "Mg(BC4N4)2·2H2O", "space_group": "I-42d", "property": "refractive index and optical absorption", "method": {"name": "r²SCAN+rVV10 by independent particles, moved to HSE06's gap, without excitons, local fields, phonons or spin–orbit coupling", "program": "dft", "known_error": "In our tests on 54 crystals with direct gaps over 1.2 eV, it missed the refractive index measured below the gap by 3% on average, while Abbe numbers were about a quarter too high, and absorption near the edge was often only half the measured."}, "notes": ["The onsets share the error of HSE06's gap. In our tests on 19 crystals other than halides to which it gave over 6 eV, HSE06 missed the measured gap, mostly an edge of absorption, by 0.65 eV on average, and was usually too narrow.", "The remaining notes are on the crystal's structure and ground state.", "The gap in r²SCAN+rVV10 is typically 20 to 30% too narrow, by our tests."], "structure": {"cell": {"a": 12.265, "c": 9.107}, "sites": [["Mg", "4a", 0, 0, 0], ["B", "8d", 0.2882, 0.25, 0.125], ["C", "16e", 0.1395, 0.1976, 0.5], ["C", "16e", 0.1589, 0.7098, 0.3105], ["O", "8c", 0, 0, 0.2222], ["N", "16e", 0.0898, 0.1567, 0.408], ["N", "16e", 0.0962, 0.6471, 0.27], ["H", "16e", 0.0313, 0.0562, 0.2857]], "relaxed_in": "r²SCAN+rVV10", "starting_structure": "a measured one from the Crystallography Open Database"}, "values": {"refractive_index_at_long_wavelengths": 1.56, "electronic_permittivity": 2.43, "refractive_index_at_589_nm": 1.58, "refractive_index_at_589_nm_by_polarisation": {"across c": 1.58, "along c": 1.57}, "birefringence_at_long_wavelengths": 0.009, "birefringence_at_589_nm": 0.01, "abbe_number": 52, "onset_of_direct_absorption_at_1_per_μm_eV": 7.35, "onset_above_band_gap_eV": 0.05, "onset_of_direct_absorption_at_10_per_μm_eV": 8.24, "direct_absorption_at_589_nm_per_μm": 0, "efficiency_of_an_ideal_solar_cell_0.5_μm_thick_by_direct_absorption_percent": 0.0}, "ground_state": {"method": "r²SCAN+rVV10", "program": "dft", "energy_above_hull_meV_per_atom": 460, "magnetic_order": "none"}, "notes_on_the_results": {"notes": ["Every transition is moved up by 1.49 eV, which makes the least direct gap 7.31 eV, as in HSE06. That is also its band gap, to within 0.02 eV.", "The transition across r²SCAN+rVV10's least direct gap, at Γ, is weak: its Kane energy 2|p|²/m is 0.04 eV, as a mean over polarisations (0.06 across c and 0.00 along c). That is summed over the 2 transitions within about 0.03 eV of the lowest. The first transition at that point whose mean Kane energy is 1 eV or more lies 1.26 eV higher.", "Some polarisation reaches 1 per μm at 7.34 eV, and at 7.50 eV all of them do, a spread of 0.16 eV. By axis, it is first reached at 7.34 eV across c and 7.50 eV along c. In between, the strongest absorption falls back to 1.8 per μm, at 7.44 eV.", "Up to 14 eV, the mean ε₂, smoothed by 0.1 eV, has peaks of 7.6 at 9.1 eV and 2.5 at 11.2 eV."]}, "run_times": {"this_property": ["HSE06 single point with band energies (50 atoms, 2×2×2 k-mesh, bands at 1 k-point): 37 s on 16 vCPUs (Intel Xeon).", "r²SCAN+rVV10 single point with independent-particle optics (50 atoms, 3×3×3 k-mesh, 261 bands, k·p interpolation between the k-points): 86 s on 16 vCPUs (Intel Xeon).", "r²SCAN+rVV10 single point with independent-particle optics (50 atoms, 3×3×3 k-mesh, 1 k-point for the optics, 101 empty bands): 52 s on 16 vCPUs (Intel Xeon).", "Together these used 47 vCPU-minutes."]}}